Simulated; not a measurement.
{"material": "A free film of body-centred tetragonal (P4₂/mnm) GaN with (100) faces, 4 layers of cations thick, at its crystal's own lattice, bare", "series": ["A free film of body-centred tetragonal (P4₂/mnm) GaN with (100) faces, at its crystal's own lattice, bare. What changes is the thickness.", "A free film of a compound in the phase body-centred tetragonal (P4₂/mnm) with (100) faces, 4 layers of cations thick, at its crystal's own lattice, bare. What changes is the compound."], "method": "Plane-wave PAW DFT in VASP 6.6.1, with static nuclei and a 600 eV cutoff, on a neutral periodic film of Ga8N8 with 14 Å of vacuum and a dipole correction. It was cut from the crystal's r²SCAN+rVV10 structure (indexed on a cell of 5.469, 5.469 and 3.188 Å at 90.0°, 90.0° and 90.0°), with a face of 3.188 × 5.469 Å at 90.0°. Energies are on a 3×3 k-mesh that is shifted off Γ. Levels are on a 6×4 one with Γ, which can miss a band's edge, and so are HSE06's energies, as differences from r²SCAN+rVV10's. One-shot HSE06 is HSE06's energy and levels on r²SCAN+rVV10's orbitals, without self-consistency. There is no vibrational energy, substrate or electrode. The learned potential PET-MAD, with an electrostatic term of ours, relaxed 264 arrangements of a face on 2 cuts of the crystal, with the inside held, and then 26 whole films. With its steps, r²SCAN+rVV10 relaxed 1 structure. No larger cell was searched, and no other phase unless the film fell into it. Every atom was free, with no symmetry. The other functionals' values are single points on that structure and on its crystal's. By our own marks, a film keeps its phase if at most a twentieth of its middle layers' bonds break, as few are new, and as vectors they lie within 0.35 Å of the crystal's on average. A bond that moves by over 1.2 Å counts as broken.", "known_errors": ["r²SCAN+rVV10's bare surface energies, as means over Wulff shapes, against 17 measured on oxides, nearly all by calorimetry on powders: 28% off on average (our mark is 25%), and 7 are too large in size; the changes between them are 79% off (mark 50%), and 37 of 49 go the right way. This missed our marks. The measurements disagree too: monoclinic ZrO2 has 3.45 J/m² by its heat of solution (Radha et al., 2009), and 1.93 by that of adsorbing water (Drazin and Castro, 2015).", "r²SCAN+rVV10's shifts of the outer atoms, against 18 from diffraction on TiO2, Al2O3, MgO and ZnO: 64% off on average (our mark is 40%), and 12 are too large in size; 16 of 18 have the right sign. This missed our marks.", "The crystals' ionisation energies in HSE06, one-shot or self-consistent, against 9 from photoemission on oxides and GaN: 7% off on average (our mark is 10%), and 3 are too large in size; the changes between them are 71% off (mark 50%), and 24 of 27 go the right way. This missed our marks.", "A search with twice the effort, from another seed, found a lower form, by over 0.02 J/m², in 0 of 40 bare films that keep their phase. The largest gain was 0.00 J/m², or 0% of their mean surface energy.", "The records give the forms so found, but a film with no such start may have missed as much.", "In PBEsol, Quantum ESPRESSO's energies for each area differ from VASP's by 1.1% on average, in 82 of our bare films.", "On average over the 22 of our bare GaN films that had both, one-shot HSE06 differs from self-consistent HSE06 by 0.2% in the energy for each area, +0.15 eV (+2.4%) in the ionisation energy and -0.00 eV (-0.1%) in the gap."], "thickness_at_the_crystal's_density_nm": 1.09, "r²SCAN+rVV10_phase": "Of the 24 bonds that its middle has as cut, it has broken 0, and it has made 0 new. As vectors they lie 0.11 Å from the crystal's. The coordination there is 3.9. So it keeps its phase.", "energies": {"about": "The film's energy over that of its crystal, for the area of its two faces, so it's their mean.", "surface_energy_J_per_m2": {"r²SCAN+rVV10": 1.484, "r²SCAN": 1.29, "PBEsol": 1.206, "LDA": 1.323, "one-shot HSE06": 1.196, "HSE06": 1.195, "spread_as_percent_of_the_main_value": 19}, "the_compound's_usual_phase": "wurtzite (P6₃mc)", "the_film's_energy_over_that_phase's_crystal_meV_per_cation": {"r²SCAN+rVV10": 529.5, "r²SCAN": 463.9, "PBEsol": 442.2, "LDA": 484.9, "one-shot HSE06": 429.4, "HSE06": 428.4}, "its_own_crystal's_part_of_that_meV_per_cation": {"r²SCAN+rVV10": 125.9, "r²SCAN": 112.8, "PBEsol": 114.1, "LDA": 124.9, "one-shot HSE06": 104.0, "HSE06": 103.4}}, "r²SCAN+rVV10_stress": {"about": "The film's stress beyond its crystal's, as the mean of its two faces. It's positive where a face would shrink, and x is along the cell's first axis.", "surface_stress_N_per_m": {"xx": -1.34, "yy": -1.39, "xy": 0.0}}, "levels_eV": {"the_top's_vacuum_over_the_bottom's": {"r²SCAN+rVV10": 0.0, "r²SCAN": 0.0, "PBEsol": 0.0, "LDA": 0.0, "HSE06": 0.0}, "about_the_edges": "Against the vacuum beside each face. The film's own edges are its last filled and first empty levels, wherever in the film they lie. The crystal's edges are those of the bulk, placed by the mean potential at the middle layers' cations, so they leave out surface states and confinement.", "the_film's_own_edges": {"r²SCAN+rVV10": {"top": {"ionisation_energy": 5.82, "electron_affinity": 3.57}, "bottom": {"ionisation_energy": 5.82, "electron_affinity": 3.57}, "gap": 2.26}, "one-shot HSE06": {"top": {"ionisation_energy": 6.37, "electron_affinity": 3.26}, "bottom": {"ionisation_energy": 6.37, "electron_affinity": 3.25}, "gap": 3.11}, "HSE06": {"top": {"ionisation_energy": 6.23, "electron_affinity": 3.11}, "bottom": {"ionisation_energy": 6.23, "electron_affinity": 3.11}, "gap": 3.12}}, "the_crystal's_edges": {"r²SCAN+rVV10": {"top": {"ionisation_energy": 5.92, "electron_affinity": 3.65}, "bottom": {"ionisation_energy": 5.92, "electron_affinity": 3.65}, "gap": 2.28}, "one-shot HSE06": {"top": {"ionisation_energy": 6.46, "electron_affinity": 3.31}, "bottom": {"ionisation_energy": 6.46, "electron_affinity": 3.31}, "gap": 3.15}, "HSE06": {"top": {"ionisation_energy": 6.32, "electron_affinity": 3.14}, "bottom": {"ionisation_energy": 6.32, "electron_affinity": 3.14}, "gap": 3.18}}}, "r²SCAN+rVV10_structure": {"about": "Coordinations are Hoppe's effective ones, with their weighted bond lengths. An anion's charge is Bader's, with its hydrogens'. A face's anions are those down to 1.2 Å under its outer layer of cations.", "space_group_within_0.05_A": "P2/m", "its_cut_leaves_two_like_faces": true, "the_crystal": {"coordination": 4.0, "bond_A": 1.946, "bader_charge_e": 1.63, "anions": ["4 N on 4 cations at 1.95 Å, -1.63 e"]}, "layers_of_cations_from_the_top": {"coordination": [3.4, 3.9, 3.9, 3.4], "bond_A": [1.895, 1.94, 1.94, 1.895], "bader_charge_e": [1.6, 1.63, 1.63, 1.6]}, "spacings_between_them_A": [2.614, 2.685, 2.613], "their_changes_from_the_crystal's_percent": [-4.4, -1.8, -4.5], "each_face's_anions_and_any_foreign_ones_inside": {"top": ["1 N on 3 cations at 1.85 Å, -1.57 e", "1 N on 4 cations at 1.95 Å, -1.61 e"], "bottom": ["1 N on 3 cations at 1.85 Å, -1.57 e", "1 N on 4 cations at 1.95 Å, -1.61 e"]}, "cell_A": [[3.188, 0.0, 0.0], [0.0, 5.469, 0.0], [0.0, 0.0, 22.7]], "fractional_positions": {"N": "0.4976 0.1773 0.6924; 0.9978 0.6787 0.6651; 0.9980 0.3194 0.5747; 0.4980 0.8196 0.5449; 0.4980 0.1789 0.4550; 0.9980 0.6791 0.4252; 0.9979 0.3198 0.3348; 0.4979 0.8212 0.3076", "Ga": "0.4979 0.8483 0.6830; 0.9976 0.3175 0.6656; 0.9981 0.6720 0.5749; 0.4981 0.1800 0.5433; 0.4980 0.8186 0.4566; 0.9980 0.3266 0.4251; 0.9979 0.6810 0.3344; 0.4979 0.1502 0.3170"}}, "run_times": ["a crystal's r²SCAN+rVV10 relaxation in VASP, with steps from PET-MAD (8 atoms): 533 s on 16 vCPUs (AMD EPYC).", "a search of the faces with the learned potential PET-MAD, 3 runs (16 atoms): 60 to 120 s each on 16 vCPUs (AMD EPYC, Intel Xeon).", "a film's r²SCAN+rVV10 relaxation in VASP, with steps from PET-MAD (16 atoms): 349 s on 16 vCPUs (Intel Xeon).", "relaxations with the learned potential PET-MAD (16 atoms): 16 s on 8 vCPUs (AMD EPYC).", "a film's single points in VASP, in r²SCAN+rVV10, r²SCAN, PBEsol and the LDA, with Bader's charges by critic2 (16 atoms): 300 s on 16 vCPUs (AMD EPYC).", "a film's one-shot HSE06 single point in VASP, after one in r²SCAN+rVV10 (16 atoms): 398 s on 16 vCPUs (AMD EPYC).", "a film's HSE06 single point in VASP, after one in r²SCAN+rVV10 (16 atoms): 1,837 s on 32 vCPUs (AMD EPYC).", "a crystal's single points in VASP, in r²SCAN+rVV10, r²SCAN, PBEsol and the LDA, with Bader's charges by critic2, 2 runs (4 to 8 atoms): 286 to 343 s each on 8 vCPUs (AMD EPYC).", "a crystal's one-shot HSE06 single point in VASP, after one in r²SCAN+rVV10, 2 runs (8 atoms): 201 to 364 s each on 16 vCPUs (Intel Xeon).", "a crystal's HSE06 single point in VASP, after one in r²SCAN+rVV10, 3 runs (4 to 8 atoms): 1,666 to 4,835 s each on 32 vCPUs (AMD EPYC).", "a crystal's single points in VASP, in r²SCAN+rVV10, r²SCAN, PBEsol and the LDA, with Bader's charges by critic2 (8 atoms): 393 s on 16 vCPUs (AMD EPYC).", "a crystal's r²SCAN+rVV10 relaxation in VASP, with steps from PET-MAD (4 atoms): 391 s on 8 vCPUs (AMD EPYC).", "a crystal's one-shot HSE06 single point in VASP, after one in r²SCAN+rVV10 (4 atoms): 320 s on 8 vCPUs (AMD EPYC)."]}